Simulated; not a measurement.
{"property": "adsorption energy", "adsorbate": "C4F6", "adsorbate_name": "hexafluorobutadiene", "adsorbate_formula": "C4F6", "surface": "bare anatase TiO₂(101)", "series": ["Adsorption of the fluorocarbons on bare anatase TiO₂(101), changing the carbon frame", "Adsorption of C4F6 on bare oxides, changing the oxide"], "definition": "The energy of the slab with one adsorbate, less those of the relaxed clean slab and the free adsorbate, so that a negative one means binding. It has no zero-point, thermal or spin–orbit term.", "method": "Plane-wave PAW DFT, with a dipole correction and Gaussian smearing of 0.01 eV, extrapolated to none. r²SCAN+rVV10 relaxed the slabs at a cutoff of 570 eV with the Γ point. rev-vdW-DF2, RPBE-D3, HSE06-D3 and ωB97M-V are self-consistent single points on those structures, at 510 eV (570 for ωB97M-V). D3 is the dftd3 library's, with zero damping for RPBE and Becke–Johnson damping for HSE06. The free adsorbate is in a box, at Γ, relaxed from a conformer that the learned potential OrbMol chose. The DFT code's cutoffs are the middle of a smooth edge, and its single points have its search for lower electronic states. The slab's runs have no spin, and that with the adsorbate was tested for a magnetic state.", "slab": "The slab was cut from the bulk crystal, with 4 corrugated layers, of which the lowest is held. Its back is bare and relaxed. Its cell has 96 O and 48 Ti, and one adsorbate on one side, which is 0.86 per nm².", "search": "The learned potential PET-MAD with D3 and another learned potential proposed poses from 240 starts and 64 further moves. DFT took a few steps in 10 trials, and went on to relax 5. The search was for the whole molecule, and didn't look for its reactions, whose products may lie much lower. Starts were put in contact, so a barrier may lie between the gas and a structure here.", "known_errors": "Against 25 measured energies of small molecules on bare MgO, TiO₂ and ZnO, r²SCAN+rVV10 passed our check. It missed them by 0.12 eV on average (20% of their mean), always binding too strongly, and changes between like cases by 0.08 eV (23%). The other methods' errors in the energies were 9% in rev-vdW-DF2, 17% in RPBE-D3, 24% in HSE06-D3 and 19% in ωB97M-V. None of those adsorbates had F, so this case counts as unchecked. In 76 adsorptions of molecules on silicon and, less often, its oxide and nitride, mostly weak ones, the mean differences from our values corrected to CCSD(T) were 8% (0.05 eV) for r²SCAN+rVV10, 10% for rev-vdW-DF2, 12% for ωB97M-V, 15% for RPBE-D3 and 17% for HSE06-D3. In 70 random cases, two searches that were at least as thorough as this one differed by over 0.05 eV in five (by up to 1.2 eV, or about 50%), and in a sixth only one of them found a minimum with the molecule whole. So a lower structure is missed in a few per cent or more. In 25 cases, 1.3 to 2 times the area moved the energy by 0.02 eV on average (1%), and 0.19 at most. In 27 cases on nine crystalline faces, a slab half as thick again moved it by 0.01 eV on average (1%) and 0.08 at most, but on rutile TiO₂(110) the thickness moved it by up to 0.3 eV (12%).", "adsorption_energy_eV": {"r²SCAN+rVV10": -0.86, "rev-vdW-DF2": -0.6, "RPBE-D3": -0.41, "HSE06-D3": -0.72, "ωB97M-V": -0.87}, "agreement": "The 5 functionals agree on the sign. They span 0.46 eV, or 53% of r²SCAN+rVV10's value.", "lower_product_from_another_start": {"about": "So in r²SCAN+rVV10 the whole adsorbate is at best metastable. The barrier to this wasn't calculated and may be high, and other products may lie lower.", "binding": "2 of its F are each bonded to 1 Ti of the surface. It has rearranged. Within the adsorbate 1 C–C bond formed.", "energy_from_the_same_zero_eV": {"r²SCAN+rVV10": -1.1, "rev-vdW-DF2": -0.82, "RPBE-D3": -0.69, "HSE06-D3": -1.07, "ωB97M-V": -1.2}}, "log10_of_the_desorption_rate_per_s": {"about": "Only an estimate, which takes the binding energy for the barrier. Its prefactor of 1e16 per second is assumed, and could be off by two or three powers of ten. Each 0.1 eV of error in the energy is about another, and r²SCAN+rVV10 mostly binds too strongly, so the true rate is probably higher, and may lie outside the range. A reaction may come first.", "150 °C": {"r²SCAN+rVV10": 6, "range_over_the_functionals": [6, 11]}, "300 °C": {"r²SCAN+rVV10": 8, "range_over_the_functionals": [8, 12]}}, "in_r²SCAN+rVV10": {"geometry": {"about": "A bond here is a distance within 0.4 Å of the sum of two covalent radii, or 0.3 Å with H.", "binding": "2 of its F are each bonded to 1 Ti of the surface.", "bonds_to_the_surface": {"adsorbate F (which had bonds to 1 C) to surface Ti (which had bonds to 5 O)": {"ang": [2.4, 2.42], "bond_index_ICOBI": [0.11, 0.1]}}, "height_of_its_lowest_F_over_the_outermost_O_ang": 1.43, "its_most_changed_bonds_free_and_adsorbed_ang": {"C–F": [[1.349, 1.382], [1.349, 1.382], [1.309, 1.297], [1.308, 1.298]]}, "largest_move_in_the_slab_but_for_H_ang": {"O": 0.07}, "shortest_distance_to_its_periodic_images_ang": 5.8}, "parts_of_the_energy_eV": {"straining_the_slab": 0.05, "straining_the_adsorbate": 0.13, "between_its_periodic_images_without_the_slab": 0.0, "joining_the_two_in_those_shapes": -1.04}, "rVV10's_term_within_the_whole_eV": -0.4, "bader_charges_e": {"net_on_the_adsorbate's_atoms": 0.0, "at_its_closest_bonds_before_and_after": {"adsorbate F (which had bonds to 1 C)": [-0.65, -0.67], "surface Ti (which had bonds to 5 O)": [2.29, 2.31]}}, "dipole_of_the_free_adsorbate_debye": 1.0, "shift_of_the_vacuum_level_on_adsorption_eV": -0.61, "other_relaxed_structures": [{"binding": "1 of its F is bonded to 1 Ti of the surface.", "closest_bonds": ["adsorbate F (which had bonds to 1 C) to surface Ti (which had bonds to 5 O), 2.42 Å"], "energy_from_the_same_zero_eV": -0.78}, {"binding": "Its F is near enough to the surface's Ti for a long or partial bond.", "closest_bonds": ["adsorbate F (which had bonds to 1 C) to surface Ti (which had bonds to 5 O), 2.62 Å"], "energy_from_the_same_zero_eV": -0.7}], "structure": {"about": "In Å, from the slab's nearest atom, with z along the outward normal.", "cell_ang": [[11.325, 0.0, 0.0], [0.0, 10.247, 0.0], [0.0, 0.0, 34.0]], "adsorbate": ["F -3.54 1.47 3.72", "C -2.51 0.69 3.68", "F -1.53 1.12 4.43", "C -2.42 -0.44 2.98", "F -3.55 -0.80 2.27", "C -1.27 -1.28 2.89", "F -0.14 -0.80 2.25", "C -1.21 -2.55 3.29", "F -0.19 -3.33 3.10", "F -2.19 -3.14 3.91"], "nearest_atoms_of_the_slab": ["Ti 0.00 0.00 0.00", "Ti -3.79 -0.01 -0.01", "O -1.89 -0.49 0.10", "O -1.91 -3.51 0.79", "O -0.03 1.63 0.84", "O -3.75 1.62 0.83", "O 1.89 -0.51 0.18", "O -5.68 -0.51 0.19", "O -0.01 -1.96 -0.60", "O 1.88 -3.52 0.82", "O -3.79 -1.95 -0.61", "Ti -1.90 -2.33 -0.64", "O -0.01 -5.62 0.17", "O -5.67 -3.52 0.82", "Ti 1.88 -2.35 -0.59", "Ti -5.67 -2.35 -0.59"]}}, "orbital_levels_from_the_vacuum_eV": {"about": "A thin slab's edges differ from a thick crystal's, and may be those of either face. An empty level within 1.2 eV of the vacuum is left out.", "r²SCAN+rVV10": {"clean_slab_over_the_whole_zone": {"highest_filled": -7.73, "lowest_empty": -4.96}, "free_adsorbate": {"highest_filled": -6.39, "lowest_empty": -1.8}, "clean_slab_on_the_mesh": {"highest_filled": -7.85, "lowest_empty": -4.96}, "with_the_adsorbate_on_the_mesh": {"highest_filled": -6.71, "lowest_empty": -4.35, "shares_of_those_on_the_adsorbate": [0.95, 0.0]}}, "HSE06": {"clean_slab_over_the_whole_zone": {"highest_filled": -8.46, "lowest_empty": -4.55}, "free_adsorbate": {"highest_filled": -7.12, "lowest_empty": -1.49}, "clean_slab_on_the_mesh": {"highest_filled": -8.58, "lowest_empty": -4.55}, "with_the_adsorbate_on_the_mesh": {"highest_filled": -7.41, "lowest_empty": -3.96, "shares_of_those_on_the_adsorbate": [0.96, 0.0]}}}, "runs_below": "They are those on the slab with its adsorbate, and any that ran out of memory. The references' had like inputs, and are left out with their warnings. The first steps were stopped after six on purpose, which the DFT code can call a failure.", "run_times": ["relaxations with a learned potential, and not DFT (154 atoms): 36 s on one shared H100.", "search for poses with the learned potential PET-MAD-S 1.6.0 and D3 (154 atoms): 2,493 s on 16 vCPUs (AMD EPYC).", "r²SCAN+rVV10 first steps from several poses in the DFT code, 3 runs (154 atoms): 386 to 532 s each on 8 vCPUs (AMD EPYC).", "r²SCAN+rVV10 relaxation, 4 runs (154 atoms): 65 to 242 s each on 8 vCPUs (AMD EPYC, Intel Xeon).", "r²SCAN+rVV10 single point, 4 runs (154 atoms): 620 to 726 s each on 8 vCPUs (AMD EPYC).", "rev-vdW-DF2 and RPBE single points, 2 runs (154 atoms): 57 to 119 s each on 8 vCPUs (AMD EPYC).", "HSE06 single point, 2 runs (154 atoms): 17 to 22 s each on one H200.", "ωB97M-V single point, 2 runs (154 atoms): 33 to 36 s each on one H200."]}